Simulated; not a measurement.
{"formula": "Ni2Pd4As3", "space_group": "Amm2", "property": "electric field gradients and quadrupole couplings", "method": {"name": "r²SCAN", "program": "our DFT code", "known_error": "In our tests on 74 crystals, 83 quadrupole couplings of various elements lay typically 10% from the measured ones, and within 25% four times in five, though small ones can be far off."}, "notes": ["The gradients are for atoms at rest. Vzz is the tensor's principal value of largest size. A coupling is the size of eQVzz/h, for the isotope's tabulated quadrupole moment Q (Stone, IAEA, INDC(NDS)-0833, 2021). A site's number counts its element's sites in the structure's order.", "The gradient at Ni is less sure than the known error says. In our repeats of gradients over 0.3 × 10²¹ V/m² that passed our other checks, our DFT code's and VASP's sizes differed by over a quarter at 17 of 48 sites of Ni and 12 of 44 of Ir, against 4% of all others."], "caution": "Some of these results are doubtful; see the notes after them.", "structure": {"cell": {"a": 3.74, "b": 10.634, "c": 6.528}, "sites": [["Ni", "4d", 0, 0.1265, 0], ["Pd", "2a", 0, 0, 0.3842], ["Pd", "2b", 0.5, 0, 0.7283], ["Pd", "4e", 0.5, 0.2061, 0.3299], ["As", "2b", 0.5, 0, 0.1117], ["As", "4d", 0, 0.1719, 0.6434]], "relaxed_in": "r²SCAN", "starting_structure": "a calculated one from the Materials Project"}, "values": {"sites": {"Ni": {"Vzz_1e21_V_per_m2": -1.39, "asymmetry": 0.32, "isotope": "61Ni", "quadrupole_coupling_size_MHz": 5.46, "highest_NQR_line_MHz": 2.77}, "Pd1": {"Vzz_1e21_V_per_m2": null}, "Pd2": {"Vzz_1e21_V_per_m2": null}, "Pd3": {"Vzz_1e21_V_per_m2": null}, "As1": {"Vzz_1e21_V_per_m2": -6.76, "asymmetry": 0.14, "Vzz_axis": "along a", "isotope": "75As", "quadrupole_coupling_size_MHz": 50.8, "highest_NQR_line_MHz": 25.5}, "As2": {"Vzz_1e21_V_per_m2": 6.91, "asymmetry": 0.7, "Vzz_axis": "along a", "isotope": "75As", "quadrupole_coupling_size_MHz": 51.9, "highest_NQR_line_MHz": 28.0}}}, "ground_state": {"method": "r²SCAN", "program": "our DFT code", "energy_above_hull_meV_per_atom": 32, "magnetic_order": "none"}, "notes_on_the_results": {"notes": ["In 10²¹ V/m², Vzz comes out as −1.55 (asymmetry 0.00) at Pd1, +1.11 (asymmetry 0.07) at Pd2 and −0.66 (asymmetry 0.14) at Pd3. That isn't given as a value, since it's what is left of large parts that cancel, on which our codes have disagreed.", "By Löwdin's projections, As1's p orbital along the axis of Vzz holds 1.29 electrons, and the two across it 1.22 each on average; As2's p orbital along the axis of Vzz holds 1.17 electrons, and the two across it 1.24 each on average. These counts move charge from anions to cations, so they compare only between sites with like neighbours, and to about 0.03 electron. In our tests an imbalance of under 0.2 electron followed the gradient poorly.", "At Ni, a coarser mesh of k-points may change the gradient by up to a quarter, or by 0.04 × 10²¹ V/m² where it is small."]}, "run_times": {"this_property": ["Our DFT code, r²SCAN single point with electric field gradients, 2 runs (9 atoms): 34 s (1,440 k-points) and 67 s (3,120 k-points) on 16 vCPUs (AMD EPYC).", "Our DFT code, r²SCAN single point (9 atoms, 704 k-points): 89 s on 4 vCPUs (AMD EPYC).", "Together these used 33 vCPU-minutes."]}}